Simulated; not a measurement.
{"fragment": "cyclo[C(CH2CH3)CH2CH2CH2CH2]", "formula": "C7H13", "face": "Rh(111)", "about": "Part of a network of reactions for the thermal atomic layer deposition of Rh on itself. The slab was cut from the crystal at rev-vdW-DF2's lattice (a = 3.811 Å), and is 6.6 Å thick, with its lowest 50% of atoms held. In rev-vdW-DF2's tests of this slab with Cl, CO and an adatom, a finer k-mesh than the energies' moved an energy of adsorption by up to 0.01 eV (0.6%), a wider cell (where the site was the same) by 0.04 eV (2.1%), and more held layers by 0.06 eV (3.0%), where the percentages are of those energies' mean size. The clean slab has no moment in rev-vdW-DF2, but r²SCAN+rVV10 has a magnetic state that is 3 meV an atom lower, which isn't used.", "method": "Plane-wave PAW DFT. rev-vdW-DF2 made the structures and vibrations, from starts that learned potentials proposed, and r²SCAN+rVV10, optB88-vdW and RPBE are single points on those structures. optB88-vdW is close kin to rev-vdW-DF2, so their agreement shows little, and RPBE has no dispersion, so it binds large fragments too weakly. A star marks what is adsorbed. Each fragment is alone in its cell on a clean face, where a film that grows is crowded and rough. Energies are electronic, with no zero-point energy unless they say so. The slab is Rh64, with its lowest 32 atoms held, in a cell of 1.01 nm² by 25 Å, with a dipole correction. Its k-mesh is 2×2 shifted for structures and 3×3 shifted for energies, which are extrapolated from a Gaussian smearing of 0.2 eV. Each energy had a search for lower electronic states. rev-vdW-DF2's also tested for a magnet, and the other methods have spin only where it found one. Free molecules and solids were relaxed in rev-vdW-DF2 too, in cells and meshes of their own, and each method has one cutoff for them and the slab. Atoms count as bonded within 1.22 times the sum of their covalent radii plus 0.1 Å, and hollows of different stacking aren't told apart. Wavenumbers are with the slab held still, so by the reduced mass the stretch of a bond to one of its atoms is too low, by up to about half where that atom is much the lighter.", "search": "The learned potential PET-MAD relaxed 112 starts, which were made by docking it at random sites. It then tried 96 changes to the lowest. Another learned potential relaxed 144 more starts. DFT relaxed 5 of the proposed structures.", "known_errors": ["Against 9 binding energies of H, O and small molecules on Ru, Rh and Ir, derived from measurements, the mean absolute error was 0.33 eV (29% of the mean size) in rev-vdW-DF2, 0.49 (43%) in r²SCAN+rVV10, 0.33 (29%) in optB88-vdW and 0.29 (25%) in RPBE. In rev-vdW-DF2, all of them were too strong. RPBE's error is mostly that of NH₃ and two alkanes, which it binds too weakly or not at all. In rev-vdW-DF2, 7 differences between them of over 0.2 eV (0.61 on average) were 25% off, and 100% had the right sign. So rev-vdW-DF2 missed our pass mark (0.2 eV and 25%, with differences under 50% off and 85% right in sign). Trends between faces are barely tested. No measured case had a halogen, a precursor or a large ligand, or was on Mo or a compound.", "A random 75 early fragments were searched again, about three times as hard and from another seed. In rev-vdW-DF2 that found a state over 0.1 eV lower (3% of a mean formation energy) in 6 of them, by at most 0.8 eV. The larger ones among them had had about 50 to 65 starts on PET-MAD, where later ones have 112."], "first_starts_that_became_something_else_on_PET-MAD": {"cyclo[C(CH2CH3)CH2CH2CH2CH]* + H*": 1}, "formation_energy_eV": {"reaction": "7 CH4(g) → cyclo[C(CH2CH3)CH2CH2CH2CH2]* + 7.5 H2(g)", "rev-vdW-DF2": 4.45, "r²SCAN+rVV10": 4.86, "optB88-vdW": 4.41, "RPBE": 7.04, "range": "2.63 eV, 51% of their mean size (0.45 eV without RPBE)", "signs": "agree"}, "in_rev-vdW-DF2": {"bonded": "C to 1 Rh", "bonds_to_the_slab_Å": {"C8–Rh(s)": [2.15]}, "own_bonds_Å": {"C1–C5": 1.54, "C5–C8": 1.53, "C8–C9": 1.54, "C9–C12": 1.54, "C12–C15": 1.53, "C8–C18": 1.54, "C15–C18": 1.53}, "bader_charge_e": -0.01, "bader_charges_e": {"C1": 0.03, "C5": 0.03, "C8": -0.08, "C9": 0.01, "C12": 0.04, "C15": 0.03, "C18": 0.02}, "work_function_eV": {"clean": 5.43, "with_it": 4.41}, "d_band_centre_of_the_bonded_atoms_when_clean_eV": -1.77, "largest_move_of_a_slab_atom_Å": 0.15, "wavenumbers_cm-1": "45 51 62 89 130 147 190 195 221 306 314 356 479 531 613 682 770 795 827 855 896 907 915 969 979 997 1004 1057 1076 1119 1149 1162 1185 1215 1245 1256 1267 1275 1283 1325 1348 1370 1380 1404 1431 1443 1447 2467 2642 2662 2724 2869 2901 2927 2943 2977 2991 2993 3007 3015", "poses_and_their_eV_above_it_on_the_structures_mesh": [["C to 1 Rh", 0.0], ["C to 1 Rh", 0.03], ["C to 1 Rh; H to 1 Rh", 0.03]], "structure_Å": "C1 0.00 0.00 4.22; H2 -0.86 -0.26 4.85; H3 0.85 -0.63 4.52; H4 0.26 1.05 4.42; C5 -0.33 -0.17 2.72; H6 0.59 0.14 2.15; H7 -1.12 0.55 2.45; C8 -0.77 -1.57 2.29; C9 0.14 -2.72 2.79; H10 1.10 -2.37 3.18; H11 0.43 -3.43 1.96; C12 -0.71 -3.55 3.77; H13 -0.65 -3.10 4.78; H14 -0.37 -4.59 3.85; C15 -2.12 -3.39 3.22; H16 -2.92 -3.70 3.91; H17 -2.24 -4.04 2.31; C18 -2.18 -1.92 2.82; H19 -3.01 -1.70 2.10; H20 -2.41 -1.29 3.70; Rh(s) -0.74 -1.61 0.15"}, "run_times": ["a search for a fragment's poses with the learned potential PET-MAD (84 atoms): 591 s on 16 vCPUs (Intel Xeon).", "relaxations with a learned potential, and not DFT (84 atoms): 22 s on one shared H100.", "rev-vdW-DF2 relaxation of a slab, 6 runs (64 to 84 atoms): 27 to 1,614 s each on 16 vCPUs (AMD EPYC, Intel Xeon).", "rev-vdW-DF2 single point on a slab, with a search for lower electronic states, 3 runs (64 to 84 atoms): 18 to 343 s each on 16 vCPUs (AMD EPYC).", "r²SCAN+rVV10 single point on a slab, with a search for lower electronic states, 2 runs (64 to 84 atoms): 101 to 170 s each on 16 vCPUs (AMD EPYC).", "optB88-vdW single point on a slab, with a search for lower electronic states, 2 runs (64 to 84 atoms): 40 to 85 s each on 16 vCPUs (AMD EPYC).", "RPBE single point on a slab, with a search for lower electronic states, 2 runs (64 to 84 atoms): 29 to 59 s each on 16 vCPUs (AMD EPYC).", "rev-vdW-DF2 force constants of an adsorbate by finite differences in the DFT code, 4 runs (84 atoms): 417 to 638 s each on 16 vCPUs (AMD EPYC)."]}